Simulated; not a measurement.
{"defect": "a vacancy of O", "passivant": "N", "place": "6.6 Å into the amorphous InGaZnO₄ from interface 2, amorphous InGaZnO₄ over amorphous Al₂O₃", "stack": "amorphous Al₂O₃ on amorphous InGaZnO₄", "series": ["the passivants of one O vacancy (at O95, a vacancy of O) in a stack of amorphous Al₂O₃ on amorphous InGaZnO₄, by the passivant", "N at the O vacancy of amorphous InGaZnO₄ in a stack of amorphous Al₂O₃ on amorphous InGaZnO₄, by its depth at interface 2, amorphous InGaZnO₄ over amorphous Al₂O₃"], "model": "The clean cell has 270 atoms and is 11.0 × 11.0 Å in the plane. It repeats 14 Å of amorphous InGaZnO₄ and 11 Å of amorphous Al₂O₃, with no vacuum. The periodic stack has 14 Å of amorphous InGaZnO₄ and 11 Å of amorphous Al₂O₃, with two abrupt interfaces and no hydrogen. Both glasses were melted and quenched together, with walls to keep their cations from mixing, on the learned potential NEP89, and then annealed on the learned potential PET-MAD, while a restraint kept the layers from polarising along the normal. This one was chosen from 8 that r²SCAN relaxed, by their energies, gaps, built-in fields and odd coordinations. r²SCAN aged it by keeping whichever of 630 local disturbances lowered it, and relaxed its atoms and its period at a fixed area. The disorder of so small a cell leaves a built-in field of about 0.4 V/nm in the amorphous InGaZnO₄, in r²SCAN. It is one model of many possible local structures.", "method": "Plane-wave PAW DFT in our DFT code, with waves that fade out about a cutoff of 510 eV and end at 561, the one k-point (¼, ¼, ¼) and 0.01 eV of Gaussian smearing. The meta-GGA r²SCAN and the screened hybrid HSE06 each relaxed all the atoms, at a fixed lattice. The learned potential PET-MAD, which knows no charge, relaxed 54 starts of the bare defect and 50 with the passivant, and proposed their forms. Rough neutral single points, and then the relaxed states' orbitals, suggested which charges could be stable with the Fermi level between about -0.2 and 2.9 eV on HSE06's scale below. No charge past ±4 was tried, nor past ±2 in a cell that differs from the clean one only by an O atom or an added H. This case is an exception, as its search went on to +5. r²SCAN relaxed the likeliest forms, and any that were built by rule, with the charge +2, +1 or 0 when bare and +5, +4, +3, +2, +1, 0 or −1 with the passivant. In each charge that the bare defect or the passivated one held, it also relaxed any new form among the lowest two that another learned potential found from those forms and 32 or more distortions. For the bare and the passivated defect that search had two rounds, whose starts and forms are counted together, repeats included. The second had more and other distortions, and handed up to twice as many forms to r²SCAN. In the end, in the model of the images, one Gaussian and its dipole were replaced, unless that gave a lower energy, by three Gaussian charges of either sign, at the defect's centre and 4 Å above and below it, which add up to its own and are fitted to the far atoms' potential. The forms were then ranked again. HSE06 relaxed the lowest of them, and further starts. Each charge's lowest state was then solved again with a free spin and a search for lower electronic states. A charge counts only if it stays at the defect, and its periodic images are removed by this study's own solution of Komsa and Pasquarello's model for layered dielectrics. The single points are only of the charges that HSE06 holds. So small a cell can't show a shallow level. A layer's band edges are calculated apart, in the same functional on a k-mesh, and lined up by the potential at its inner atoms. They are the bulk material's, and lack a thin layer's confinement, though a monolayer's are those of the lone sheet. A crystal's have r²SCAN's shift from spin–orbit coupling, which nothing else has, and a glass's lie in the tails of its bands. No energy has vibrations or temperature.", "known_errors": "Against 10 measured activation energies of H₂'s reaction with dangling bonds and of the H's loss, with zero-point terms, HSE06 was 0.35 eV off on average (16% of their size). That missed our marks, but beat predicting no change between like cases. The others' mean misses were: HISS 0.36 eV (17%), r²SCAN 0.39 eV (18%). At the Si and Ge of a channel, its barriers counted from H₂ in the gas were on average 0.33 eV too low (21%), and its energies to free an H atom 0.48 eV too high (18%). Some of the measured barriers count from H₂ dissolved in the oxide, which could move that first error by 0.1 eV (6%) either way. Those are all in Si, SiGe, SiC or SiO₂, and no other material's, passivant's or step's energy was checked. r²SCAN's anharmonic X–H stretches were on average 2.6% from 12 measured ones, some of them on free surfaces. That failed our check, as it did no better between like cases than predicting no change. Against 10 measured levels of dangling bonds at Si and SiC under SiO₂, HSE06 was 0.58 eV off on average (28% of the gap). That failed our check, as it did no better between like cases than predicting no change. On Si its +1/0 levels were on average 0.31 eV too low (28%), and its 0/−1 levels 0.13 eV too high (12%). Against 46 measured levels of main-group defects in bulk crystals, placed in the middle of such stacks' channels, HSE06 gave a value for 43, and was 0.13 eV off on average (7% of the gap). That missed our marks, but beat predicting no change between like cases. Against 24 measured levels of transition metals placed likewise, HSE06 was 0.18 eV off on average (13% of the gap). That passed our check. Against 9 measured levels in insulators, which are less surely assigned, HSE06 gave a value for 7, and was 0.54 eV off on average (8% of the insulator's calculated gap), mostly too low. That missed our marks, but beat predicting no change between like cases. Against 36 measured valence offsets at insulators, HSE06 was 0.73 eV off on average (36% of their size), mostly too low. That missed our marks, but beat predicting no change between like cases. HSE06's isotropic hyperfine couplings were a median of 22% from 9 measured ones. That missed our marks, but beat predicting no change between like cases. This stack's HSE06 barrier for holes from amorphous InGaZnO₄ into amorphous Al₂O₃, as a mean over its interfaces, is 1.21 eV (127%) under one laboratory's measurement, and has the opposite sign, so which side's band edge is the higher is probably wrong here. A 4×4 k-mesh moved r²SCAN's formation energies of seven defects by up to 0.03 eV (about 1%) in a stack on Si that is 12 Å wide, and a Si vacancy's by 0.18 eV (about 5%) in one of 11 Å. The search for forms had one round unless the method says two, and it can miss a lower one, above all in a glass. After one round, a harder search put some charge over 0.1 eV lower in r²SCAN in 18 of 70 random defects, by 0.55 eV on average (19% of those formation energies) and up to 1.3. After two, a third round did so in 8 of 50 others, by 0.47 eV on average (23% of those formation energies) and up to 1.0. A state with fewer than two unpaired electrons had our DFT code's light search for lower electronic states, and its standard one lowered none of 180 such states. In 139 defects, VASP's r²SCAN levels on the same structures differed by 0.02 eV on average (0.8% of the first layer's HSE06 gap). In 73 cases drawn at random, a wider search from another seed found a passivated form over 0.1 eV lower in r²SCAN for 21, by up to 3.44 eV (74% of its binding energy). In 69 cases, VASP's r²SCAN binding energy on the same structures differed by 0.03 eV on average (0.5%).", "notes": ["In HSE06's charge +5, +4 and +3 the passivated vacancy has moved or spread, by the test that the bare one has. Such a charge's energies and levels include that rearrangement.", "In HSE06 the valence band of amorphous Al₂O₃ reaches into the gap of amorphous InGaZnO₄, to 0.06 eV, so a level or a Fermi level under that lies in that band.", "Bare: In HSE06 these atoms have left their sites in the clean stack, by up to 1.8 Å: in charge +1, Zn60 and O242; in charge 0, Zn60, O140 and O242. The energies and levels of such a charge include that rearrangement.", "Bare: No vacancy was annealed. An ionic glass can close up around an ionised one, so charge +2 may reach lower forms, which would raise its levels. In two bulk cells of amorphous IGZO, anneals gained 0.5 to 0.9 eV, though much of that may have been the glass's own ageing.", "Bare: A level within about 1 eV of an edge of amorphous InGaZnO₄ may be that of a carrier which the glass traps by itself, beside the defect.", "Bare: At a level outside the gap of amorphous InGaZnO₄, one of the two charges would in time give its carrier to those bands. It stays at the defect here, since this thin cell's gap is wider or its own atoms hold it.", "With the passivant: In HSE06 charge +2 lies 0.36 eV lower, by its relaxation alone, once the defect has moved to a site nearby, which isn't counted here.", "With the passivant: In HSE06 these atoms have left their sites in the clean stack, by up to 2.7 Å: in charge +5 and +4, N271, Zn60, O75, O140 and O243; in charge +3, N271 and O140; in charge +2, N271; in charge +1, N271 and Zn60; in charge −1, Zn60. The energies and levels of such a charge include that rearrangement.", "With the passivant: In charge +5 and +1 the atoms ended in different forms in HSE06 and r²SCAN, so part of their difference is one of structure.", "With the passivant: In HSE06's charge +5, +4 and −1 the stack has rebonded well beyond the defect, and an atom over 5 Å away has moved by over 1 Å. Its energy and levels include that rearrangement.", "With the passivant: In HSE06 the far atoms' potential fits the model of charge +5, +4 and +3 poorly, so its correction is less sure.", "With the passivant: A level within about 1 eV of an edge of amorphous InGaZnO₄ may be that of a carrier which the glass traps by itself, beside the defect.", "With the passivant: In charge +2 it lies 5.3 Å into the amorphous InGaZnO₄ from interface 2, amorphous InGaZnO₄ over amorphous Al₂O₃.", "With the passivant: In charge +1 it lies 5.4 Å into the amorphous InGaZnO₄ from interface 2, amorphous InGaZnO₄ over amorphous Al₂O₃.", "Bare: In HSE06's charge +1 and 0 the atoms that have moved or rebonded reach nearly or right across the cell, so that form may need its own periodic images. "], "conventions": "Edges, levels and orbitals count from each functional's own valence edge of amorphous InGaZnO₄, where that layer comes nearest to the bare defect. A built-in field makes that edge vary with depth, which moves any energy that changes the charge. A binding energy is what it takes to remove the passivant, and a reaction energy is negative where passivation gives energy off. An energy at an edge or at mid-gap has the Fermi level there in amorphous InGaZnO₄, and each defect in its lowest held charge. Atoms keep their numbers in the clean stack, added ones follow those, and z runs across the layers. Each near atom is at its periodic image nearest the defect, so a bond may cross the cell's edge. An IAO charge is an atom's charge in our DFT code's intrinsic atomic orbitals.", "band_edges_eV": {"HSE06": {"amorphous InGaZnO₄": {"valence": 0.0, "conduction": 2.62}, "amorphous Al₂O₃": {"valence": 0.06, "conduction": 5.5}}, "HISS": {"amorphous InGaZnO₄": {"valence": 0.0, "conduction": 3.55}, "amorphous Al₂O₃": {"valence": -0.01, "conduction": 6.5}}, "TASK": {"amorphous InGaZnO₄": {"valence": 0.0, "conduction": 2.47}, "amorphous Al₂O₃": {"valence": -0.05, "conduction": 6.07}}, "r²SCAN": {"amorphous InGaZnO₄": {"valence": 0.0, "conduction": 1.51}, "amorphous Al₂O₃": {"valence": 0.03, "conduction": 4.4}}}, "binding_energy_eV": {"against a free N atom": {"with both in charge +2": {"HSE06": 1.56, "HISS": 1.22, "r²SCAN": 1.68}, "with both in charge +1": {"HSE06": 2.54, "HISS": 2.32, "r²SCAN": 2.6}, "with both in charge 0": {"HISS": 2.81, "r²SCAN": 3.36}, "at the valence edge": {"HSE06": 7.99, "HISS": 9.45, "r²SCAN": 4.72}, "at mid-gap": {"HSE06": 4.06, "HISS": 4.12, "r²SCAN": 2.49}, "at the conduction edge": {"HSE06": 4.57, "HISS": 4.97, "r²SCAN": 4.11}}}, "reaction_energy_at_mid-gap_eV": {"exchanging atoms with N₂ molecules": {"r²SCAN": 2.3}, "from NH₃, giving off 3/2 H₂": {"r²SCAN": 3.29}}, "effect on the gap of amorphous InGaZnO₄": {"bare, it has a deep level in the gap; with the passivant, it has a deep level in the gap, though the search didn't reach charge +7, which may be lower": ["HSE06", "HISS", "TASK"], "bare, it has the charge +2 across the gap, as a fixed charge or an ionised donor; with the passivant, it has a deep level in the gap, though the search didn't reach charge +7, which may be lower": ["r²SCAN"]}, "lowest_held_charges_as_the_Fermi_level_rises_through_that_gap": {"bare": {"HSE06": ["+2", "0"], "HISS": ["+2", "0"], "TASK": ["+2", "0"], "r²SCAN": ["+2"]}, "passivated": {"HSE06": ["+5", "−1"], "HISS": ["+5", "−1"], "TASK": ["+5", "−1"], "r²SCAN": ["+5", "+4", "−1"]}}, "charge_transition_levels_eV": {"bare": {"+2/+1, which are never the lowest together in HSE06": {"HSE06": 2.76, "HISS": 3.18, "TASK": 2.42, "r²SCAN": 1.97}, "+2/0": {"HSE06": 2.5, "HISS": 3.01, "TASK": 1.94, "r²SCAN": 1.68}, "+1/0, which are never the lowest together in HSE06": {"HSE06": 2.25, "HISS": 2.84, "TASK": 1.45, "r²SCAN": 1.39}}, "passivated": {"+5/+4, which are never the lowest together in HSE06": {"r²SCAN": 0.72}, "+5/−1": {"HSE06": 1.84, "HISS": 2.34, "TASK": 0.9, "r²SCAN": 0.86}, "+4/+3, which are never the lowest together in HSE06": {"r²SCAN": 1.35}, "+4/−1": {"HISS": 2.28, "TASK": 0.87, "r²SCAN": 0.88}, "+3/+2, which are never the lowest together in HSE06": {"r²SCAN": 0.97}, "+2/+1, which are never the lowest together in HSE06": {"HSE06": 1.78, "HISS": 2.08, "TASK": 1.24, "r²SCAN": 1.04}, "+1/0, which are never the lowest together in HSE06": {"HSE06": 1.75, "HISS": 2.35, "TASK": 0.27, "r²SCAN": 0.63}, "0/−1, which are never the lowest together in HSE06": {"HSE06": 1.09, "HISS": 1.39, "TASK": 0.59, "r²SCAN": 0.42}}}, "agreement_of_the_functionals": {"spread_of_the_binding_energy_at_mid-gap": "1.63 eV, or 40% of HSE06's binding energy", "all_give_the_reaction_with_the_elements_one_sign": true}, "bare_at_mid-gap_in_HSE06": [{"charge": "+2", "net_spin_moment_mu_B": 0, "atoms": [{"atom": "Ga17", "bonds_angstrom": {"O64": 1.779, "O243": 1.811, "O131": 1.928, "O238": 1.953}, "bond_angles_degrees": [84.6, 87.3, 93.9, 101.5, 118.8, 146.9], "iao_charge": 1.05, "iao_charge_in_the_clean_stack": 1.06}, {"atom": "Ga13", "bonds_angstrom": {"O245": 1.827, "O85": 1.838, "O258": 1.842, "O129": 1.883}, "bond_angles_degrees": [100.9, 101.6, 105.8, 105.8, 111.5, 129.0], "iao_charge": 1.06}, {"atom": "Zn60", "bonds_angstrom": {"O140": 1.905, "O263": 2.028, "O129": 2.089, "O68": 2.099}, "bond_angles_degrees": [78.6, 92.8, 93.8, 109.6, 132.4, 154.8], "iao_charge": 1.5, "iao_charge_in_the_clean_stack": 1.52}, {"atom": "In23", "bonds_angstrom": {"O140": 2.044, "O258": 2.05, "O127": 2.123, "O227": 2.171, "O232": 2.258}, "iao_charge": 1.2, "iao_charge_in_the_clean_stack": 1.16}, {"atom": "Zn57", "bonds_angstrom": {"O242": 1.974, "O127": 2.069, "O100": 2.091, "O232": 2.103, "O247": 2.141}, "iao_charge": 1.53, "iao_charge_in_the_clean_stack": 1.54}, {"atom": "O140", "bonds_angstrom": {"Zn60": 1.905, "In23": 2.044, "In30": 2.149}, "bond_angles_degrees": [118.1, 118.8, 119.8], "iao_charge": -1.0, "iao_charge_in_the_clean_stack": -1.05}], "distances_across_the_defect_angstrom": {"Ga13–Zn60": 3.01, "Zn60–In23": 3.39, "Ga13–In23": 3.41, "Ga17–In23": 3.75, "Ga17–Ga13": 3.79, "Ga17–Zn60": 4.44}, "new_bonds_angstrom": {"Zn57–O247": 2.14}, "broken_bonds_angstrom": {"Zn57–O140": 2.82}, "largest_move_of_a_host_atom_angstrom": {"within 5 Å": 1.26, "beyond": 0.19}, "included_correction_for_periodic_images_eV": 0.26}], "passivated_in_HSE06": [{"charge": "+5", "net_spin_moment_mu_B": 0, "atoms": [{"atom": "N271", "bonds_angstrom": {"O258": 1.22, "O243": 1.233, "In23": 2.193}, "bond_angles_degrees": [114.8, 120.2, 122.6], "iao_charge": 0.35}, {"atom": "Ga4", "bonds_angstrom": {"O198": 1.831, "O87": 1.89, "O227": 1.985, "O247": 2.014, "O232": 2.078}, "iao_charge_in_the_clean_stack": 1.01}, {"atom": "O127", "bonds_angstrom": {"Zn54": 1.888, "In23": 2.151, "Zn57": 2.272, "In30": 2.372}, "bond_angles_degrees": [87.2, 88.6, 110.0, 116.0, 121.2, 128.9], "iao_charge": -1.07, "iao_charge_in_the_clean_stack": -1.05}, {"atom": "Ga13", "bonds_angstrom": {"O245": 1.826, "O129": 1.837, "O140": 1.84, "O85": 1.877}, "bond_angles_degrees": [98.7, 99.7, 101.9, 103.7, 113.9, 133.2], "iao_charge": 1.06}, {"atom": "O258", "bonds_angstrom": {"N271": 1.22}, "iao_charge": -0.32, "iao_charge_in_the_clean_stack": -0.93}, {"atom": "Ga16", "bonds_angstrom": {"O116": 1.832, "O232": 1.876, "O88": 1.891, "O126": 1.949}, "bond_angles_degrees": [98.6, 101.1, 102.2, 108.3, 109.4, 132.1], "iao_charge": 1.04, "iao_charge_in_the_clean_stack": 1.06}, {"atom": "O238", "bonds_angstrom": {"Ga17": 1.903, "Ga19": 1.962, "Zn58": 2.022}, "bond_angles_degrees": [93.6, 95.7, 134.4], "iao_charge": -0.91, "iao_charge_in_the_clean_stack": -0.86}, {"atom": "Ga17", "bonds_angstrom": {"O75": 1.823, "O131": 1.861, "O64": 1.882, "O238": 1.903}, "bond_angles_degrees": [89.0, 90.6, 104.9, 108.2, 115.1, 135.7], "iao_charge": 1.06, "iao_charge_in_the_clean_stack": 1.06}], "new_bonds_angstrom": {"Ga13–O140": 1.84, "Ga16–O88": 1.89, "Ga17–O75": 1.82, "Ga19–O116": 2.0, "In21–O72": 2.17, "In23–O232": 2.1, "In23–N271": 2.19, "In30–O127": 2.37, "In39–O117": 2.15, "Zn49–O88": 2.16, "Zn50–O110": 2.16, "Zn56–O224": 2.06, "Zn57–O247": 2.0, "Zn58–O257": 2.05, "Zn60–O64": 2.07, "Zn60–O126": 1.98, "O124–Al155": 1.89, "Al170–O222": 2.17, "Al187–O249": 1.86, "O243–N271": 1.23, "O258–N271": 1.22}, "broken_bonds_angstrom": {"Ga4–O127": 3.26, "Ga13–O258": 3.4, "Ga16–O238": 3.15, "Ga17–O243": 3.0, "In21–O67": 3.08, "In23–O258": 3.03, "In26–O198": 3.36, "In27–O116": 2.63, "In30–O140": 3.93, "In33–O243": 3.97, "In39–O72": 3.42, "In39–O261": 2.81, "Zn48–O247": 3.2, "Zn50–O75": 3.49, "Zn50–O258": 2.92, "Zn54–O237": 3.43, "Zn56–O75": 3.73, "Zn57–O140": 3.99, "Zn58–O243": 4.26, "Zn60–O68": 3.64, "Zn60–O129": 3.55, "O88–Al155": 3.46, "O97–Al187": 2.63, "Al159–O249": 2.36, "Al165–O222": 2.72}, "largest_move_of_a_host_atom_angstrom": {"within 5 Å": 2.11, "beyond": 1.04}, "localised_orbitals": [{"spin": "both", "filling": 0.0, "share_on_the_near_atoms": 0.74, "largest_shares": {"N271": 0.32, "O258": 0.17, "O243": 0.15}}], "included_correction_for_periodic_images_eV": 1.84, "near_atoms_angstrom": {"O140": [-0.66, -0.08, 0.45], "Zn60": [-0.12, -1.61, -0.6], "Ga13": [0.23, 0.0, 2.05], "In23": [-1.44, 1.49], "O243": [2.08, 0.8], "O238": [0.68, 0.75, -2.33], "Ga17": [2.21, 0.27, -1.31], "O64": [1.93, -1.52, -0.82], "N271": [-0.06, 2.55, 0.76], "O245": [1.98, -0.52], "O263": [0.19, -3.08, 0.65], "O126": [-1.15, -1.99, -2.25], "O129": [-0.54, -1.42, 2.91], "O232": [-2.64, 0.48, -1.97], "O75": [3.43, -0.29], "O85": [0.21, 1.23, 3.47], "O258": [-0.44, 3.31, 1.63], "O227": [-1.48, 2.83, -2.2], "Ga16": [-1.97, -0.6, -3.35], "O127": [-3.29, 2.14, 0.31], "Zn58": [0.11, 2.41, -3.33], "Ga19": [1.23, -0.2, -3.95], "O131": [3.05, -0.26, -2.88], "Zn57": [-4.32, 0.58, -0.98], "O116": [-0.66, -0.33, -4.6], "In30": [-4.01, 0.95, 2.23], "Zn50": [2.22, 4.23], "Ga4": [-3.21, 2.22, -2.96], "Zn54": [-3.42, 4.02, 0.22], "O198": [-2.87, 1.22, -4.45], "O88": [-3.4, -1.53, -4.17], "O247": [-5.09, 1.88, -2.3], "O87": [-3.48, 4.06, -3.33]}}, {"charge": "+4", "net_spin_moment_mu_B": 1, "atoms": [{"atom": "N271", "bonds_angstrom": {"O258": 1.334, "O243": 1.336, "Zn50": 2.12}, "bond_angles_degrees": [92.4, 107.9, 119.9], "iao_charge": -0.01}, {"atom": "Ga4", "bonds_angstrom": {"O198": 1.844, "O87": 1.903, "O227": 1.963, "O247": 2.017, "O232": 2.032}, "iao_charge": 1.01, "iao_charge_in_the_clean_stack": 1.01}, {"atom": "O127", "bonds_angstrom": {"Zn54": 1.922, "In23": 2.132, "Zn57": 2.28, "In30": 2.302}, "bond_angles_degrees": [88.1, 91.0, 115.2, 116.2, 116.4, 125.0], "iao_charge": -1.05, "iao_charge_in_the_clean_stack": -1.05}, {"atom": "Ga13", "bonds_angstrom": {"O140": 1.829, "O245": 1.833, "O129": 1.854, "O85": 1.887}, "bond_angles_degrees": [98.0, 98.4, 99.0, 102.8, 117.0, 133.5], "iao_charge": 1.05}, {"atom": "O258", "bonds_angstrom": {"N271": 1.334, "In23": 2.215}, "bond_angles_degrees": [97.6], "iao_charge": -0.47, "iao_charge_in_the_clean_stack": -0.93}, {"atom": "Ga16", "bonds_angstrom": {"O116": 1.871, "O232": 1.895, "O88": 1.934, "O126": 1.944, "O198": 2.238}, "iao_charge": 1.04, "iao_charge_in_the_clean_stack": 1.06}, {"atom": "O238", "bonds_angstrom": {"Ga19": 1.828, "Zn58": 1.956, "Ga17": 1.997}, "bond_angles_degrees": [101.2, 102.6, 120.5], "iao_charge": -0.93, "iao_charge_in_the_clean_stack": -0.86}, {"atom": "In21", "bonds_angstrom": {"O110": 2.072, "O265": 2.102, "O203": 2.162, "O237": 2.2, "O72": 2.226}, "iao_charge": 1.2, "iao_charge_in_the_clean_stack": 1.21}], "new_bonds_angstrom": {"Ga4–O247": 2.02, "Ga13–O140": 1.83, "Ga16–O88": 1.93, "Ga16–O198": 2.24, "Ga17–O75": 1.89, "Ga19–O116": 2.09, "In21–O72": 2.23, "In23–O243": 2.26, "In26–O87": 2.36, "In30–O127": 2.3, "In39–O117": 2.22, "Zn49–O88": 2.21, "Zn50–O110": 2.08, "Zn50–N271": 2.12, "Zn56–O224": 2.12, "Zn58–O257": 2.06, "O124–Al155": 1.93, "Al187–O249": 1.9, "O243–N271": 1.34, "O258–N271": 1.33}, "broken_bonds_angstrom": {"Ga4–O127": 3.23, "Ga13–O258": 2.83, "Ga16–O238": 2.81, "In21–O67": 2.87, "In26–O198": 3.29, "In30–O140": 3.7, "In33–O243": 3.77, "In39–O72": 3.28, "Zn48–O247": 3.16, "Zn50–O75": 3.76, "Zn50–O243": 3.02, "Zn50–O258": 2.55, "Zn56–O75": 3.69, "Zn57–O140": 3.76, "Zn58–O243": 2.93, "Zn60–O68": 3.65, "Zn60–O129": 3.53, "O88–Al155": 3.46, "O97–Al187": 2.58, "Al159–O249": 2.32}, "largest_move_of_a_host_atom_angstrom": {"within 5 Å": 1.88, "beyond": 1.01}, "hirshfeld_spins": {"N271": 0.5, "O258": 0.22, "O243": 0.15}, "hyperfine_couplings_MHz": [{"atom": "N271", "isotope": "N-14", "isotropic": 36.9, "principal_values": [0.6, 2.4, 107.9]}, {"atom": "O258", "isotope": "O-17", "isotropic": -23.6, "principal_values": [-104.4, 14.9, 18.8]}, {"atom": "O243", "isotope": "O-17", "isotropic": -13.8, "principal_values": [-64.8, 10.7, 12.7]}, {"atom": "Zn50", "isotope": "Zn-67", "isotropic": 23.5, "principal_values": [18.3, 21.2, 31.1]}], "localised_orbitals": [{"spin": "up", "filling": 1.0, "share_on_the_near_atoms": 0.97, "largest_shares": {"N271": 0.41, "O258": 0.23, "O243": 0.19}}, {"eV": 3.99, "spin": "down", "filling": 0.0, "share_on_the_near_atoms": 0.74, "largest_shares": {"N271": 0.33, "O258": 0.15, "O243": 0.1, "Zn50": 0.06}}], "included_correction_for_periodic_images_eV": 1.12}, {"charge": "+3", "net_spin_moment_mu_B": 2, "atoms": [{"atom": "N271", "bonds_angstrom": {"O258": 1.218, "Zn50": 2.091, "In23": 2.231}, "bond_angles_degrees": [110.8, 111.5, 119.7], "iao_charge": -0.29}, {"atom": "O258", "bonds_angstrom": {"N271": 1.218}, "iao_charge": -0.19, "iao_charge_in_the_clean_stack": -0.93}, {"atom": "Ga13", "bonds_angstrom": {"O245": 1.838, "O129": 1.846, "O140": 1.854, "O85": 1.896}, "bond_angles_degrees": [96.4, 97.9, 98.7, 99.1, 116.8, 138.5], "iao_charge": 1.05}, {"atom": "Ga16", "bonds_angstrom": {"O232": 1.833, "O126": 1.839, "O116": 1.849, "O88": 1.873}, "bond_angles_degrees": [99.4, 103.1, 106.1, 111.5, 116.6, 119.0], "iao_charge": 1.04, "iao_charge_in_the_clean_stack": 1.06}, {"atom": "O238", "bonds_angstrom": {"Ga17": 1.892, "Ga19": 1.922, "Zn58": 2.066, "In23": 2.489}, "bond_angles_degrees": [83.8, 89.6, 96.2, 97.8, 107.4, 154.8], "iao_charge": -0.88, "iao_charge_in_the_clean_stack": -0.86}, {"atom": "In22", "bonds_angstrom": {"O231": 2.039, "O203": 2.143, "O77": 2.191, "O131": 2.198, "O64": 2.209}, "iao_charge": 1.25, "iao_charge_in_the_clean_stack": 1.23}, {"atom": "O65", "bonds_angstrom": {"Ga19": 1.845, "Zn46": 1.996, "In35": 2.252}, "bond_angles_degrees": [103.2, 116.4, 139.1], "iao_charge": -0.96, "iao_charge_in_the_clean_stack": -0.95}, {"atom": "In23", "bonds_angstrom": {"O140": 2.033, "O227": 2.111, "O232": 2.124, "O127": 2.223, "N271": 2.231, "O238": 2.489}, "iao_charge_in_the_clean_stack": 1.16}], "new_bonds_angstrom": {"Ga13–O140": 1.85, "Ga16–O88": 1.87, "In21–O72": 2.35, "In23–O232": 2.12, "In23–O238": 2.49, "In23–N271": 2.23, "In39–O117": 2.26, "Zn50–N271": 2.09, "Zn52–O265": 2.11, "Zn57–O247": 2.1, "Zn60–O126": 1.95, "O124–Al155": 1.98, "Al187–O249": 1.93, "O258–N271": 1.22}, "broken_bonds_angstrom": {"Ga13–O258": 3.39, "Ga16–O238": 2.78, "In22–O65": 2.74, "In23–O258": 2.9, "In25–O117": 2.53, "In30–O140": 3.75, "In36–O242": 2.71, "In39–O72": 3.09, "Zn50–O258": 2.78, "Zn52–O126": 2.58, "Zn57–O140": 4.04, "Zn60–O129": 3.34, "O88–Al155": 3.28, "O97–Al187": 2.44}, "largest_move_of_a_host_atom_angstrom": {"within 5 Å": 1.86, "beyond": 0.8}, "hirshfeld_spins": {"O258": 0.76}, "hyperfine_couplings_MHz": [{"atom": "In23", "isotope": "In-115", "isotropic": 221.0, "principal_values": [202.9, 205.8, 254.4]}, {"atom": "O258", "isotope": "O-17", "isotropic": -35.0, "principal_values": [-77.2, -65.9, 38.1]}, {"atom": "N271", "isotope": "N-14", "isotropic": 15.3, "principal_values": [-11.5, 23.9, 33.5]}, {"atom": "Zn50", "isotope": "Zn-67", "isotropic": 19.3, "principal_values": [15.2, 16.3, 26.5]}], "localised_orbitals": [{"eV": -0.23, "spin": "up", "filling": 1.0, "share_on_the_near_atoms": 0.86, "largest_shares": {"N271": 0.36, "O258": 0.27}}, {"eV": 0.09, "spin": "up", "filling": 1.0, "share_on_the_near_atoms": 0.94, "largest_shares": {"N271": 0.45, "O258": 0.31}}, {"eV": 2.99, "spin": "down", "filling": 0.0, "share_on_the_near_atoms": 0.86, "largest_shares": {"O258": 0.3, "N271": 0.29, "In23": 0.09, "Zn50": 0.05}}, {"eV": 3.74, "spin": "down", "filling": 0.0, "share_on_the_near_atoms": 0.71, "largest_shares": {"N271": 0.3, "O258": 0.22}}], "included_correction_for_periodic_images_eV": 0.74}, {"charge": "+2", "net_spin_moment_mu_B": 1, "atoms": [{"atom": "N271", "bonds_angstrom": {"O238": 1.342, "Ga17": 1.923, "In23": 2.381}, "bond_angles_degrees": [99.5, 103.5, 126.8], "iao_charge": -0.36}, {"atom": "Ga17", "bonds_angstrom": {"O64": 1.801, "O243": 1.822, "O131": 1.917, "N271": 1.923}, "bond_angles_degrees": [88.8, 98.0, 99.2, 101.1, 118.8, 140.2], "iao_charge": 0.99, "iao_charge_in_the_clean_stack": 1.06}, {"atom": "O238", "bonds_angstrom": {"N271": 1.342, "Ga19": 1.948, "Ga16": 2.225}, "bond_angles_degrees": [99.7, 112.1, 128.5], "iao_charge": -0.41, "iao_charge_in_the_clean_stack": -0.86}, {"atom": "In22", "bonds_angstrom": {"O231": 2.049, "O203": 2.128, "O77": 2.187, "O64": 2.225, "O131": 2.243}, "iao_charge": 1.24, "iao_charge_in_the_clean_stack": 1.23}, {"atom": "O65", "bonds_angstrom": {"Ga19": 1.829, "Zn46": 1.997, "In35": 2.311}, "bond_angles_degrees": [101.1, 114.9, 143.2], "iao_charge": -0.96, "iao_charge_in_the_clean_stack": -0.95}, {"atom": "In36", "bonds_angstrom": {"O75": 2.098, "O206": 2.162, "O261": 2.165, "O245": 2.179, "O70": 2.216}, "iao_charge_in_the_clean_stack": 1.18}, {"atom": "O242", "bonds_angstrom": {"Zn57": 1.948, "In37": 2.107, "In30": 2.127}, "bond_angles_degrees": [98.3, 114.4, 120.8], "iao_charge": -0.95, "iao_charge_in_the_clean_stack": -0.94}, {"atom": "In39", "bonds_angstrom": {"O218": 2.053, "O102": 2.068, "O70": 2.127, "O261": 2.239, "O117": 2.265}, "iao_charge": 1.25, "iao_charge_in_the_clean_stack": 1.25}], "new_bonds_angstrom": {"Ga13–O140": 2.08, "Ga16–O88": 1.91, "Ga17–N271": 1.92, "Ga19–O116": 2.2, "In21–O72": 2.32, "In39–O117": 2.26, "Zn52–O265": 2.26, "Zn57–O247": 2.1, "Zn60–O126": 2.09, "O124–Al155": 2.0, "Al187–O249": 1.93, "O238–N271": 1.34}, "broken_bonds_angstrom": {"Ga17–O238": 2.59, "In22–O65": 2.78, "In36–O242": 2.56, "In39–O72": 3.18, "Zn57–O140": 3.62, "Zn58–O238": 2.5, "Zn60–O129": 3.27, "O88–Al155": 3.29, "O97–Al187": 2.46}, "largest_move_of_a_host_atom_angstrom": {"within 5 Å": 1.06, "beyond": 0.75}, "hirshfeld_spins": {"N271": 0.6, "O238": 0.23}, "hyperfine_couplings_MHz": [{"atom": "O238", "isotope": "O-17", "isotropic": -26.3, "principal_values": [-108.2, 13.0, 16.2]}, {"atom": "N271", "isotope": "N-14", "isotropic": 31.0, "principal_values": [-6.5, -3.8, 103.3]}, {"atom": "Ga17", "isotope": "Ga-69", "isotropic": -92.9, "principal_values": [-97.0, -93.7, -87.9]}, {"atom": "In23", "isotope": "In-115", "isotropic": -49.8, "principal_values": [-57.6, -55.4, -36.4]}], "localised_orbitals": [{"eV": -0.4, "spin": "up", "filling": 1.0, "share_on_the_near_atoms": 0.64, "largest_shares": {"N271": 0.29, "O238": 0.16, "O258": 0.05}}, {"eV": -0.15, "spin": "down", "filling": 1.0, "share_on_the_near_atoms": 0.59, "largest_shares": {"N271": 0.24, "O238": 0.12, "O130": 0.07, "O246": 0.05}}, {"eV": 3.01, "spin": "down", "filling": 0.0, "share_on_the_near_atoms": 0.66, "largest_shares": {"N271": 0.36, "O238": 0.12}}], "included_correction_for_periodic_images_eV": 0.34}, {"charge": "+1", "net_spin_moment_mu_B": 0, "atoms": [{"atom": "N271", "bonds_angstrom": {"O238": 1.477, "Ga17": 1.903, "Zn60": 1.938, "In23": 2.258}, "bond_angles_degrees": [99.0, 100.4, 105.0, 111.6, 113.5, 126.7], "iao_charge": -0.74}, {"atom": "Ga17", "bonds_angstrom": {"O64": 1.81, "O243": 1.818, "N271": 1.903, "O131": 1.934}, "bond_angles_degrees": [87.2, 99.0, 99.9, 105.3, 115.2, 141.9], "iao_charge": 0.96, "iao_charge_in_the_clean_stack": 1.06}, {"atom": "O238", "bonds_angstrom": {"N271": 1.477, "Ga19": 1.904, "Ga16": 2.214, "Zn58": 2.255}, "bond_angles_degrees": [94.4, 94.5, 102.2, 108.6, 126.2, 134.0], "iao_charge": -0.55, "iao_charge_in_the_clean_stack": -0.86}, {"atom": "In22", "bonds_angstrom": {"O231": 2.053, "O203": 2.087, "O77": 2.205, "O131": 2.217, "O64": 2.274}, "iao_charge": 1.24, "iao_charge_in_the_clean_stack": 1.23}, {"atom": "O65", "bonds_angstrom": {"Ga19": 1.827, "Zn46": 1.99, "In35": 2.263}, "bond_angles_degrees": [101.1, 117.9, 140.0], "iao_charge": -0.96, "iao_charge_in_the_clean_stack": -0.95}, {"atom": "In39", "bonds_angstrom": {"O218": 2.024, "O102": 2.055, "O70": 2.098, "O261": 2.205, "O117": 2.344}, "iao_charge": 1.24, "iao_charge_in_the_clean_stack": 1.25}, {"atom": "O72", "bonds_angstrom": {"Ga1": 1.836, "Ga2": 1.852, "In21": 2.365}, "bond_angles_degrees": [109.6, 118.9, 119.3], "iao_charge": -0.8, "iao_charge_in_the_clean_stack": -0.8}, {"atom": "Zn60", "bonds_angstrom": {"O263": 1.886, "N271": 1.938, "O126": 1.983}, "bond_angles_degrees": [94.9, 127.2, 131.0], "iao_charge": 1.47, "iao_charge_in_the_clean_stack": 1.52}], "new_bonds_angstrom": {"Ga16–O88": 1.94, "Ga17–N271": 1.9, "In21–O72": 2.37, "In23–N271": 2.26, "In39–O117": 2.34, "Zn60–O126": 1.98, "Zn60–N271": 1.94, "O124–Al155": 2.09, "Al187–O249": 2.0, "O238–N271": 1.48}, "broken_bonds_angstrom": {"Ga17–O238": 2.58, "In22–O65": 2.76, "In39–O72": 3.15, "Zn60–O68": 3.3, "Zn60–O129": 3.32, "Zn60–O140": 3.28, "O88–Al155": 3.23, "O97–Al187": 2.3}, "largest_move_of_a_host_atom_angstrom": {"within 5 Å": 1.61, "beyond": 0.73}, "localised_orbitals": [{"eV": 0.17, "spin": "both", "filling": 1.0, "share_on_the_near_atoms": 0.87, "largest_shares": {"N271": 0.39, "O238": 0.17, "Zn60": 0.07}}], "included_correction_for_periodic_images_eV": 0.06}, {"charge": "0", "net_spin_moment_mu_B": 1, "atoms": [{"atom": "N271", "bonds_angstrom": {"Ga17": 1.937, "Ga13": 2.003, "Zn60": 2.095, "In23": 2.198}, "bond_angles_degrees": [86.3, 93.5, 97.0, 113.0, 115.9, 141.4], "iao_charge": -0.83}], "new_bonds_angstrom": {"Ga13–N271": 2.0, "Ga17–N271": 1.94, "In23–N271": 2.2, "Zn60–N271": 2.09}, "largest_move_of_a_host_atom_angstrom": {"within 5 Å": 0.17, "beyond": 0.06}, "hirshfeld_spins": {"N271": 0.6, "O258": 0.24}, "hyperfine_couplings_MHz": [{"atom": "O258", "isotope": "O-17", "isotropic": -29.8, "principal_values": [-118.3, 14.1, 14.7]}, {"atom": "Ga17", "isotope": "Ga-69", "isotropic": -88.5, "principal_values": [-93.0, -90.1, -82.5]}, {"atom": "N271", "isotope": "N-14", "isotropic": 18.1, "principal_values": [-15.2, -14.5, 84.0]}, {"atom": "O263", "isotope": "O-17", "isotropic": -12.7, "principal_values": [-22.0, -8.1, -8.0]}], "localised_orbitals": [{"eV": 0.23, "spin": "down", "filling": 1.0, "share_on_the_near_atoms": 0.77, "largest_shares": {"N271": 0.38, "O140": 0.1}}, {"eV": 2.91, "spin": "down", "filling": 0.0, "share_on_the_near_atoms": 0.89, "largest_shares": {"N271": 0.47, "O258": 0.21}}], "included_correction_for_periodic_images_eV": 0.0}, {"charge": "−1", "net_spin_moment_mu_B": 0, "atoms": [{"atom": "N271", "bonds_angstrom": {"Ga13": 1.885, "Ga17": 1.967, "Zn60": 1.974, "In23": 2.122}, "bond_angles_degrees": [85.8, 100.0, 105.6, 116.5, 122.3, 124.6], "iao_charge": -1.09}, {"atom": "Ga6", "bonds_angstrom": {"O224": 1.832, "O258": 1.87, "O103": 1.886, "O85": 1.897}, "bond_angles_degrees": [100.9, 102.2, 108.6, 111.8, 114.2, 119.3], "iao_charge": 1.06, "iao_charge_in_the_clean_stack": 1.07}, {"atom": "O266", "bonds_angstrom": {"Ga3": 1.958, "Zn47": 1.993, "Ga14": 2.006, "Zn59": 2.035}, "bond_angles_degrees": [91.2, 91.5, 96.5, 116.5, 122.2, 136.3], "iao_charge_in_the_clean_stack": -1.01}, {"atom": "Ga13", "bonds_angstrom": {"O245": 1.842, "O129": 1.851, "N271": 1.885, "O85": 1.886}, "bond_angles_degrees": [96.2, 101.2, 102.2, 103.7, 116.0, 133.1], "iao_charge": 0.96}, {"atom": "O258", "bonds_angstrom": {"Ga6": 1.87, "Zn50": 1.968, "In23": 2.162}, "bond_angles_degrees": [101.3, 102.2, 135.5], "iao_charge": -0.94, "iao_charge_in_the_clean_stack": -0.93}, {"atom": "In30", "bonds_angstrom": {"O78": 2.012, "O140": 2.027, "O218": 2.069, "O206": 2.071}, "bond_angles_degrees": [96.3, 97.4, 100.6, 115.6, 119.9, 125.8], "iao_charge": 1.19, "iao_charge_in_the_clean_stack": 1.18}, {"atom": "O242", "bonds_angstrom": {"Zn57": 1.967, "In36": 2.186, "In37": 2.246, "In33": 2.36}, "bond_angles_degrees": [87.7, 94.0, 95.6, 98.2, 141.9, 155.3], "iao_charge": -0.96, "iao_charge_in_the_clean_stack": -0.94}, {"atom": "Zn50", "bonds_angstrom": {"O195": 1.966, "O258": 1.968, "O75": 1.985, "O243": 2.038}, "bond_angles_degrees": [81.3, 89.6, 92.8, 125.0, 131.1, 138.3], "iao_charge": 1.52, "iao_charge_in_the_clean_stack": 1.53}], "new_bonds_angstrom": {"Ga6–O258": 1.87, "Ga13–N271": 1.88, "Ga17–N271": 1.97, "In23–N271": 2.12, "In33–O242": 2.36, "Zn59–O224": 2.17, "Zn60–O64": 2.27, "Zn60–O126": 2.02, "Zn60–N271": 1.97, "O82–Al176": 2.08}, "broken_bonds_angstrom": {"Ga6–O266": 3.58, "Ga13–O258": 3.18, "In30–O242": 3.4, "Zn50–O224": 3.09, "Zn57–O100": 2.62, "Zn60–O68": 3.41, "Zn60–O129": 3.21, "Zn60–O140": 3.65, "O82–Al149": 2.68}, "largest_move_of_a_host_atom_angstrom": {"within 5 Å": 1.47, "beyond": 1.05}, "included_correction_for_periodic_images_eV": 0.01}], "higher_forms_with_the_passivant": {"charge +5": {"HSE06": [{"eV_higher": 0.36, "net_spin_moment_mu_B": 0, "new_bonds_angstrom": {"Ga4–O247": 2.03, "Ga13–O140": 1.83, "Ga16–O88": 1.9, "Ga16–O198": 2.21, "Ga17–O75": 1.85, "Ga19–O116": 2.0, "In21–O72": 2.23, "In23–O232": 2.16, "In23–O243": 2.28, "In26–O87": 2.35, "In30–O127": 2.29, "In39–O117": 2.19, "Zn48–O67": 2.03, "Zn49–O88": 2.21, "Zn50–O110": 1.99, "Zn50–O132": 2.21, "Zn50–N271": 2.28, "Zn56–O224": 2.09, "Zn57–O247": 2.02, "Zn60–O126": 2.0, "O124–Al155": 1.91, "Al170–O222": 2.26, "Al187–O249": 1.86, "O243–N271": 1.23, "O258–N271": 1.24}, "broken_bonds_angstrom": {"Ga4–O127": 3.27, "Ga13–O258": 3.05, "Ga16–O238": 3.02, "Ga17–O243": 2.34, "Ga19–O131": 2.31, "In25–O117": 2.61, "In26–O198": 3.33, "In30–O140": 3.79, "In33–O243": 3.84, "In38–O132": 2.64, "In39–O72": 3.23, "Zn48–O247": 3.16, "Zn50–O75": 4.01, "Zn50–O243": 3.2, "Zn50–O258": 2.72, "Zn56–O75": 3.61, "Zn57–O140": 3.91, "Zn58–O243": 2.98, "Zn60–O68": 3.66, "Zn60–O129": 3.55, "O88–Al155": 3.44, "Al159–O249": 2.35, "Al165–O222": 2.7}}], "r²SCAN": [{"eV_higher": 0.12, "net_spin_moment_mu_B": 0, "new_bonds_angstrom": {"Ga13–O140": 1.85, "Ga16–O88": 1.89, "Ga17–O75": 1.83, "In21–O72": 2.21, "In23–O232": 2.11, "In23–N271": 2.18, "In26–O87": 2.33, "In30–O127": 2.29, "In39–O117": 2.2, "Zn49–O88": 2.19, "Zn56–O224": 2.08, "Zn57–O247": 2.03, "Zn58–O257": 2.02, "Zn60–O64": 2.05, "Zn60–O126": 1.99, "O124–Al155": 1.89, "Al170–O222": 2.14, "Al187–O249": 1.86, "O243–N271": 1.24, "O258–N271": 1.23}, "broken_bonds_angstrom": {"Ga4–O127": 3.26, "Ga13–O258": 3.41, "Ga16–O238": 3.1, "Ga17–O243": 2.86, "In21–O67": 2.85, "In23–O258": 3.06, "In25–O117": 2.61, "In26–O198": 3.3, "In27–O116": 2.55, "In30–O140": 3.82, "In33–O243": 3.96, "In39–O72": 3.21, "Zn48–O247": 3.11, "Zn50–O75": 3.59, "Zn50–O243": 2.55, "Zn50–O258": 2.7, "Zn56–O75": 3.62, "Zn57–O140": 3.95, "Zn58–O243": 4.25, "Zn60–O68": 3.59, "Zn60–O129": 3.52, "O88–Al155": 3.39, "Al159–O249": 2.37, "Al165–O222": 2.76}}]}, "charge +3": {"r²SCAN": [{"eV_higher": 0.37, "net_spin_moment_mu_B": 0, "new_bonds_angstrom": {"Ga13–O140": 1.84, "Ga16–O88": 1.88, "In23–O232": 2.13, "In23–O238": 2.48, "In23–N271": 2.18, "In39–O117": 2.26, "Zn50–N271": 2.02, "Zn52–O265": 2.17, "Zn57–O247": 2.11, "Zn60–O126": 1.97, "O124–Al155": 1.98, "Al187–O249": 1.93, "O258–N271": 1.22}, "broken_bonds_angstrom": {"Ga13–O258": 3.32, "Ga16–O238": 2.75, "In23–O258": 2.92, "In25–O117": 2.55, "In30–O140": 3.69, "In36–O242": 2.59, "Zn50–O258": 2.83, "Zn52–O126": 2.43, "Zn57–O140": 4.09, "Zn60–O129": 3.31, "O88–Al155": 3.28, "O97–Al187": 2.46}}, {"eV_higher": 1.13, "net_spin_moment_mu_B": 0, "new_bonds_angstrom": {"Ga13–N271": 2.0, "Ga16–O88": 1.87, "In23–O232": 2.11, "In23–O238": 2.39, "In23–N271": 2.2, "Zn57–O247": 2.12, "Al187–O249": 1.92, "O258–N271": 1.23}, "broken_bonds_angstrom": {"Ga13–O258": 2.72, "Ga16–O238": 2.83, "In23–O258": 2.91, "Zn50–O258": 2.48, "Zn57–O140": 3.16, "O88–Al155": 3.14, "O97–Al187": 2.51}}, {"eV_higher": 1.18, "net_spin_moment_mu_B": 0, "new_bonds_angstrom": {"Ga13–N271": 2.0, "Ga16–O88": 1.87, "In23–O232": 2.11, "In23–O238": 2.36, "In23–N271": 2.2, "In25–O204": 2.46, "In39–O117": 2.2, "Zn57–O247": 2.13, "O124–Al155": 2.0, "Al187–O249": 1.93, "O258–N271": 1.23}, "broken_bonds_angstrom": {"Ga13–O258": 2.73, "Ga16–O238": 2.84, "In23–O258": 2.93, "In25–O117": 2.74, "In39–O72": 2.96, "Zn50–O258": 2.52, "Zn57–O140": 3.18, "O88–Al155": 3.15, "O97–Al187": 2.49}}, {"eV_higher": 1.26, "net_spin_moment_mu_B": 0, "new_bonds_angstrom": {"Ga13–O140": 2.11, "Ga16–O88": 1.88, "Ga19–O116": 1.97, "In39–O117": 2.24, "Zn52–O265": 2.2, "Zn57–O247": 2.08, "Zn60–O126": 2.07, "O124–Al155": 1.94, "Al187–O249": 1.92, "O238–N271": 1.26}, "broken_bonds_angstrom": {"Ga16–O238": 2.41, "Ga17–O238": 2.54, "In25–O117": 2.51, "In27–O116": 2.7, "In39–O72": 3.14, "Zn57–O140": 3.61, "Zn58–O238": 2.54, "Zn60–O129": 3.16, "O88–Al155": 3.29, "O97–Al187": 2.48}}]}, "charge +2": {"r²SCAN": [{"eV_higher": 0.04, "net_spin_moment_mu_B": 1, "new_bonds_angstrom": {"Ga6–O258": 2.11, "Ga13–O140": 1.91, "Ga13–N271": 2.09, "Ga16–O88": 1.9, "Ga19–O116": 2.06, "In23–O232": 2.2, "In23–N271": 2.14, "In39–O117": 2.27, "Zn50–N271": 2.06, "Zn52–O265": 2.14, "Zn57–O247": 2.12, "Zn60–O126": 1.98, "O124–Al155": 1.98, "Al187–O249": 1.93, "O258–N271": 1.33}, "broken_bonds_angstrom": {"Ga13–O258": 2.93, "Ga16–O238": 2.71, "In23–O258": 2.96, "In30–O140": 3.46, "In36–O242": 2.62, "Zn50–O258": 2.52, "Zn52–O126": 2.48, "Zn57–O140": 3.83, "Zn60–O129": 3.31, "O88–Al155": 3.31, "O97–Al187": 2.46}}, {"eV_higher": 0.38, "net_spin_moment_mu_B": 1, "new_bonds_angstrom": {"Ga6–O258": 2.22, "Ga13–N271": 1.95, "Ga16–O88": 1.9, "Ga19–O116": 2.06, "In23–O232": 2.18, "In23–N271": 2.15, "In25–O204": 2.5, "In39–O117": 2.24, "Zn50–N271": 2.21, "Zn57–O247": 2.16, "Al187–O249": 1.93, "O258–N271": 1.34}, "broken_bonds_angstrom": {"Ga13–O258": 2.73, "Ga16–O238": 2.74, "In23–O258": 2.85, "In25–O117": 2.62, "In39–O72": 3.0, "Zn50–O258": 2.41, "Zn57–O140": 2.93, "O88–Al155": 3.2, "O97–Al187": 2.49}}, {"eV_higher": 0.6, "net_spin_moment_mu_B": 1, "new_bonds_angstrom": {"Ga13–N271": 1.91, "Ga17–N271": 2.1, "In23–O232": 2.21, "Zn57–O247": 2.09, "O258–N271": 1.38}, "broken_bonds_angstrom": {"Ga13–O258": 2.59, "Zn57–O140": 3.1}}]}, "charge +1": {"HSE06": [{"eV_higher": 0.06, "net_spin_moment_mu_B": 0, "new_bonds_angstrom": {"Ga16–O88": 1.95, "Ga17–N271": 1.89, "In21–O72": 2.39, "In23–N271": 2.23, "In39–O117": 2.39, "Zn60–O126": 2.09, "Zn60–N271": 2.05, "O124–Al155": 2.08, "Al187–O249": 2.03, "O238–N271": 1.49}, "broken_bonds_angstrom": {"Ga17–O238": 2.57, "In39–O72": 3.09, "Zn60–O68": 2.84, "Zn60–O129": 3.08, "O88–Al155": 3.21}}], "r²SCAN": [{"eV_higher": 0.11, "net_spin_moment_mu_B": 0, "new_bonds_angstrom": {"Ga17–N271": 1.98, "In23–N271": 2.19, "O258–N271": 1.67}, "broken_bonds_angstrom": {"Zn57–O140": 2.44}}, {"eV_higher": 0.37, "net_spin_moment_mu_B": 2, "new_bonds_angstrom": {"Ga17–N271": 1.99, "In23–N271": 2.5, "In39–O117": 2.34, "Zn60–N271": 2.08}}, {"eV_higher": 0.56, "net_spin_moment_mu_B": 0, "new_bonds_angstrom": {"Ga6–O258": 2.0, "Ga13–N271": 1.91, "Ga16–O88": 1.92, "Ga19–O116": 2.09, "In23–N271": 2.1, "In39–O117": 2.27, "Zn50–N271": 1.98, "Zn57–O247": 2.22, "O124–Al155": 2.02, "Al187–O249": 1.94, "O258–N271": 1.51}, "broken_bonds_angstrom": {"Ga13–O258": 2.74, "Ga16–O238": 2.67, "In25–O117": 2.51, "In39–O72": 3.02, "Zn50–O258": 2.51, "Zn57–O140": 2.73, "O88–Al155": 3.24, "O97–Al187": 2.48}}]}, "charge −1": {"HSE06": [{"eV_higher": 0.22, "net_spin_moment_mu_B": 0, "new_bonds_angstrom": {"Ga6–O258": 1.86, "Ga13–N271": 1.88, "Ga17–N271": 1.89, "In23–N271": 2.11, "In33–O242": 2.37, "Zn59–O224": 2.16, "O82–Al176": 2.1}, "broken_bonds_angstrom": {"Ga6–O266": 3.53, "Ga17–O131": 2.71, "In30–O242": 3.24, "Zn50–O224": 3.1, "Zn60–O263": 2.56, "O82–Al149": 2.67}}], "r²SCAN": [{"eV_higher": 0.17, "net_spin_moment_mu_B": 0, "new_bonds_angstrom": {"Ga6–O258": 1.86, "Ga13–N271": 1.88, "Ga14–O266": 2.03, "Ga17–N271": 1.9, "In23–N271": 2.11, "In33–O242": 2.35, "Zn59–O224": 2.15, "O82–Al176": 2.13}, "broken_bonds_angstrom": {"Ga6–O266": 3.52, "Ga17–O131": 2.67, "In30–O242": 3.17, "Zn50–O224": 3.08}}, {"eV_higher": 0.46, "net_spin_moment_mu_B": 0, "new_bonds_angstrom": {"Ga6–O258": 2.09, "Ga13–N271": 1.93, "Ga17–N271": 1.87, "In23–N271": 2.11, "Zn60–N271": 1.97, "O82–Al176": 2.14}, "broken_bonds_angstrom": {"Ga17–O131": 2.64, "O82–Al149": 2.62}}, {"eV_higher": 0.56, "net_spin_moment_mu_B": 0, "new_bonds_angstrom": {"Ga6–O258": 2.08, "Ga13–N271": 1.93, "Ga17–N271": 1.91, "In23–N271": 2.12, "In33–O242": 2.42, "Zn60–O126": 2.02, "Zn60–N271": 1.89, "O82–Al176": 2.11}, "broken_bonds_angstrom": {"In30–O242": 3.22, "Zn60–O68": 3.02, "Zn60–O129": 3.08, "Zn60–O140": 3.23}}, {"eV_higher": 0.72, "net_spin_moment_mu_B": 0, "new_bonds_angstrom": {"Ga6–O258": 1.86, "Ga13–N271": 1.86, "Ga14–O266": 2.06, "Ga17–N271": 1.9, "In23–N271": 2.09, "In24–O258": 2.22, "Zn50–N271": 2.15}, "broken_bonds_angstrom": {"Ga6–O266": 3.69, "Ga13–O258": 3.52, "In24–O263": 2.93, "Zn50–O258": 2.56}}]}}, "run_times": ["r²SCAN relaxation in our DFT code, 62 runs (269 to 270 atoms): 71 to 1,746 s each on 16 vCPUs (AMD EPYC, Intel Xeon, Intel Xeon 6975P-C).", "search of the defect's forms with the learned potential PET-MAD, 4 runs (269 to 270 atoms): 173 to 669 s each on 16 vCPUs (AMD EPYC, Intel Xeon).", "r²SCAN single point with a search for lower states in our DFT code, 12 runs (269 to 270 atoms): 122 to 2,967 s each on 16 vCPUs (AMD EPYC, Intel Xeon).", "r²SCAN rough single points on the proposed forms in our DFT code, 13 runs (269 to 270 atoms): 36 to 259 s each on 16 vCPUs (AMD EPYC, Intel Xeon).", "relaxations with a learned potential, and not DFT, 15 runs (269 to 270 atoms): 9 to 21 s each on one shared H100.", "HSE06 relaxation in our DFT code, 3 runs (269 to 270 atoms): 16 to 26 s each on one H200.", "HSE06 single point with a search for lower states in our DFT code, 4 runs (269 to 270 atoms): 34 to 42 s each on one H200.", "HSE06 relaxation in our DFT code, 3 runs (269 to 270 atoms): 433 to 1,999 s each on 16 vCPUs (AMD EPYC, Intel Xeon).", "r²SCAN relaxation in our DFT code, 4 runs (270 atoms): 13 to 34 s each on one H100.", "r²SCAN single point with a search for lower states in our DFT code, 2 runs (270 atoms): 13 to 14 s each on one H100.", "HSE06 relaxation in our DFT code (270 atoms): 719 s on 32 vCPUs (AMD EPYC).", "HSE06 relaxation in our DFT code, 8 runs (270 atoms): 18 to 50 s each on one H100.", "HSE06 single point with a search for lower states in our DFT code, 7 runs (270 atoms): 38 to 88 s each on one H100.", "HISS single point with a search for lower states in our DFT code, 2 runs (269 atoms): 55 to 64 s each on one H200.", "HISS single point with a search for lower states in our DFT code, 9 runs (269 to 270 atoms): 52 to 130 s each on one H100.", "TASK single point with a search for lower states in our DFT code, 7 runs (269 to 270 atoms): 128 to 380 s each on 16 vCPUs (AMD EPYC, Intel Xeon).", "TASK single point with a search for lower states in our DFT code, 4 runs (270 atoms): 13 to 31 s each on one H100."]}